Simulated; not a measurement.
{"formula": "Rh4Sn3P", "space_group": "Pm", "property": "relaxed structure and formation energy", "method": {"name": "r²SCAN", "program": "dft", "known_error": "On alloys and other crystals with few anions or none in our tests, it missed measured formation enthalpies by 0.05 eV per atom and volumes by 1.5% on average. Its competing phases and elements may have used any of our builds. Put on one zero, their energies agreed within 0.13 meV per atom in nine of ten, but about one magnetic run in fifty ended in another state."}, "notes": ["A learned potential took the relaxation's first steps, and DFT finished it. No distortion of lower symmetry was looked for, except any that an order of spins or orbitals brings, so the crystal may be unstable against one.", "The values with spin–orbit coupling rest on a further run, with no atom moved. All the others leave it out.", "The hull is built from a list of measured and predicted phases of these elements, in the same method. Most of those were relaxed by a learned potential and then loosely by DFT, which in a few left the potential's cell as it was.", "In our tests the cohesive energies of 22 transition metals missed by 0.4 eV per atom on average, and a compound carries its elements' errors in proportion.", "The states at the Fermi level are averaged over about 0.1 eV.", "A label such as Rh1 counts that element's sites, in the structure's order.", "The formation energy is relative to fcc Rh, grey Sn and black P (measured enthalpies usually start from red P or else from white P, which lies higher).", "Our list of phases has no other structure of this formula, so none was compared.", "r²SCAN puts grey tin, the reference for Sn, about 0.1 eV per atom too far below white tin, the metal (against the real difference in Mehl et al., arXiv:2010.07168). So a metal's formation energy can be about 0.1 eV too high for each Sn atom, as our fit to measured intermetallics also finds, with a wide scatter. That changes its energy above the hull only where elemental Sn is a competing phase."], "structure": {"cell": {"a": 5.823, "b": 3.673, "c": 6.53, "beta": 89.93}, "sites": [["Rh", "1a", 0, 0, 0], ["Rh", "1a", 0.4607, 0, 0.9409], ["Rh", "1b", -0.0104, 0.5, 0.4636], ["Rh", "1b", 0.4605, 0.5, 0.5677], ["Sn", "1a", 0.2832, 0, 0.321], ["Sn", "1a", 0.7702, 0, 0.6557], ["Sn", "1b", 0.6882, 0.5, 0.161], ["P", "1b", 0.1805, 0.5, 0.8199]], "relaxed_in": "r²SCAN", "before_relaxation": {"source": "a guess, made by putting other elements into a known structure and scaling its cell", "space_group": "Pm", "cell": {"a": 5.818, "b": 3.615, "c": 6.542, "beta": 90.02}, "sites": [["Rh", "1a", 0, 0, 0], ["Rh", "1a", 0.4733, 0, 0.9176], ["Rh", "1b", 0.004, 0.5, 0.435], ["Rh", "1b", 0.4876, 0.5, 0.5342], ["Sn", "1a", 0.2985, 0, 0.2982], ["Sn", "1a", 0.7921, 0, 0.6421], ["Sn", "1b", 0.6959, 0.5, 0.1445], ["P", "1b", 0.1929, 0.5, 0.7984]]}}, "values": {"formation_energy_eV_per_atom": -0.521, "energy_above_hull_meV_per_atom": 74, "cohesive_energy_eV_per_atom": 4.89, "band_gap_eV": 0.0, "states_at_fermi_level_per_eV_per_atom": 0.45, "unenhanced_sommerfeld_coefficient_mJ_per_K2_per_mol_of_atoms": 1.07, "density_g_per_cm3": 9.5, "volume_Å3_per_atom": 17.46, "magnetic_order": "none", "formation_energy_with_spin_orbit_eV_per_atom": -0.517, "band_gap_with_spin_orbit_eV": 0.0, "states_at_fermi_level_with_spin_orbit_per_eV_per_atom": 0.45, "dimensions_of_bonding": 3, "is_polar": true, "nearest_neighbours_Å": {"Rh–P": 2.32, "Rh–Sn": 2.56}, "neighbours": {"Rh1": "2 P at 2.42 Å, 4 Sn (1 at 2.62, 1 at 2.67 and 2 at 2.79 Å) and 1 Rh at 2.71 Å", "Rh2": "2 P at 2.58 Å, 4 Sn (1 at 2.59, 2 at 2.68 and 1 at 2.69 Å) and 3 Rh (1 at 2.71 and 2 at 3.05 Å)", "Rh3": "5 Sn (2 at 2.56, 1 at 2.64 and 2 at 2.68 Å), 1 P at 2.58 Å and 1 Rh at 2.83 Å", "Rh4": "1 P at 2.32 Å, 5 Sn (2 at 2.64, 2 at 2.65 and 1 at 2.97 Å) and 3 Rh (1 at 2.83 and 2 at 3.05 Å)", "Sn1": "6 Rh at 2.65 to 2.69 Å and 2 Sn at 3.17 Å", "Sn2": "6 Rh at 2.56 to 2.64 Å and 2 P at 3.20 Å", "Sn3": "6 Rh at 2.64 to 2.97 Å and 2 Sn at 3.17 Å", "P": "6 Rh (1 at 2.32, 2 at 2.42 and 3 at 2.58 Å) and 2 Sn at 3.20 Å"}, "lowest_mixture_of_other_formulas": [{"formula": "Rh5Sn7", "space_group": "I4mm", "share_of_atoms": 0.6, "formation_energy_eV_per_atom": -0.453, "structure_is_by_analogy": true}, {"formula": "Rh2P", "space_group": "Fm-3m", "share_of_atoms": 0.3, "formation_energy_eV_per_atom": -0.844, "structure_is_from": "the Materials Project"}, {"formula": "Rh2SnP", "space_group": "P2_1/c", "share_of_atoms": 0.1, "formation_energy_eV_per_atom": -0.699, "structure_is_from": "Alexandria"}], "energy_above_that_mixture_meV_per_atom": 74}, "notes_on_the_results": {"notes": ["No lower state came from starting with parallel spins."]}, "run_times": {"relaxation_and_ground_state": ["The learned potential PET-MAD, first guess at the structure, which DFT may not use (8 atoms): 15 s on 4 vCPUs (AMD EPYC).", "r²SCAN single point, 4 runs (8 atoms): from 34 s (72 k-points, spin-polarised) to 68 s (216 k-points, spin-polarised, light settings) on 4 vCPUs (Intel Xeon), summing to 3.0 min.", "r²SCAN single point (8 atoms, 616 k-points): 11 s on 16 vCPUs (Intel Xeon).", "r²SCAN relaxation (8 atoms, 280 k-points, 8 steps): 11 s on 16 vCPUs (AMD EPYC).", "r²SCAN single point with band energies (8 atoms, 320 k-points, bands at 428 k-points): 15 s on 16 vCPUs (AMD EPYC).", "r²SCAN single point with density of states (8 atoms, 144 k-points, 1,152-point k-mesh for the density of states): 10 s on 16 vCPUs (AMD EPYC).", "r²SCAN+SOC single point with density of states (8 atoms, 144 k-points, 1,152-point k-mesh for the density of states): 71 s on 16 vCPUs (Intel Xeon).", "Together these used 45 vCPU-minutes."]}}